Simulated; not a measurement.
{"formula": "RbPaS3", "space_group": "Pm-3m", "property": "point defect", "of": {"defect": "W on Pa's site"}, "method": {"name": "DD-RSH-CAM supercell at one k-point, with the atoms held where r²SCAN+rVV10 left them after a search in PBEsol, and corrected for its size", "program": "VASP 6.6.1, with our DFT code for the band gap and the permittivities, and pydefect 0.10.1 for the correction", "known_error": "Seventeen donors' levels were 0.19 eV from measured ones on average, but the six deeper than 0.1 eV were 0.4 off and the worst 1.7."}, "notes": ["Charges from +1 to −3 were calculated, in a supercell of 50 atoms whose images lie 11.7 Å apart. There, at one mean-value k-point, away from Γ, VASP relaxed 20 defect structures with PBEsol, and then, with r²SCAN+rVV10, the best at each charge that the defect held. A relaxation stops, often at its first step in the second functional, once it is predicted to gain under 4 meV more in the first or 8 meV in the second, and that gain is counted. One that runs out of steps may have up to 50 meV left. The size correction (after Kumagai and Oba) uses a static permittivity of 26.", "Each charge's spin was chosen at a k-point that splits degenerate levels, and in PBEsol unless another came close there, so a higher one may be the true one. Only the nearest neighbours are listed, so longer bonds may be left out.", "The remaining notes are on the crystal's structure and ground state.", "Few compounds of Pa have been made, so a missing competing phase is likelier than usual.", "The gap in r²SCAN+rVV10 is typically 20 to 30% too narrow, by our tests.", "With spin–orbit coupling a gap in r²SCAN+rVV10 is usually too narrow, so it needn't be nearer the real one than the gap without."], "caution": "Some of these results are doubtful; see the notes after them.", "values": {"host_band_gap_eV": 2.29, "stable_charges": [1, 0, -1, -2], "transition_levels": [{"charges": "+1/0", "above_valence_band_eV": 0.79, "below_conduction_band_eV": 1.5}, {"charges": "0/-1", "above_valence_band_eV": 0.81, "below_conduction_band_eV": 1.48}, {"charges": "-1/-2", "above_valence_band_eV": 1.02, "below_conduction_band_eV": 1.27}]}, "structure": {"cell": {"a": 5.238}, "sites": [["Rb", "1a", 0, 0, 0], ["Pa", "1b", 0.5, 0.5, 0.5], ["S", "3c", 0, 0.5, 0.5]], "relaxed_in": "r²SCAN+rVV10", "starting_structure": "a calculated one from the Open Quantum Materials Database"}, "ground_state": {"method": "r²SCAN+rVV10", "program": "our DFT code", "energy_above_hull_meV_per_atom": 0, "magnetic_order": "none"}, "notes_on_the_results": {"notes": ["VASP then ran DD-RSH-CAM on four of the defect's structures and on the perfect cell, with the atoms held. Those are the states that were stable in r²SCAN or might become so, with any other spin that lay lowest in PBEsol but that neither of the two could hold, and the hybrid hasn't tested any other charge. The valence-band top is the perfect cell's highest level, moved by r²SCAN's step from its k-point to the true top, and the gap of 2.3 eV is DD-RSH-CAM's by our DFT code. These values leave out spin–orbit coupling, which narrows the ground state's gap by 0.28 eV. DD-RSH-CAM's share of exact exchange falls from 100% at short range to 14% at long range, which is the inverse of the crystal's electronic permittivity, and is half way between at 0.4 Å. Where a band edge is made of f levels, DD-RSH-CAM's gap can be far too wide. In our tests of CeO₂ and ThO₂, whose f shells are empty, it is 5.0 and 7.3 eV, where HSE06 gives 3.6 and 6.1.", "As the Fermi level rises through the gap, the defect's charge goes from +1 to 0, then −1, then −2. (+1/0) lies 0.79 eV above the valence-band top and 1.50 eV below the conduction-band bottom. (0/−1) lies 0.81 eV above the valence-band top and 1.48 eV below the conduction-band bottom. (−1/−2) lies 1.02 eV above the valence-band top and 1.27 eV below the conduction-band bottom.", "Counting from the valence-band top, the study from r²SCAN+rVV10's energies, in HSE06's gap of 2.1 eV, has (+1/0) at 0.77 eV; (0/−1) at 0.90 eV; (−1/−2) at 1.12 eV. That puts (+1/0) 1.35 eV, (0/−1) 1.23 eV and (−1/−2) 1.00 eV below HSE06's conduction-band bottom.", "At a charge of +1, it has 6 S at 2.27 to 2.66 Å, where Pa had 6 S at 2.62 Å. At a charge of 0, with one unpaired electron and 81% of the atoms' spin on one W, it has 6 S at 2.32 to 2.54 Å, where Pa had 6 S at 2.62 Å. At a charge of −1, with two unpaired electrons and 84% of the atoms' spin on one W, it has 6 S at 2.44 to 2.51 Å, where Pa had 6 S at 2.62 Å. At a charge of −2, with three unpaired electrons and 82% of the atoms' spin on one W, it has 6 S at 2.50 Å, where Pa had 6 S at 2.62 Å.", "At a charge of +1, DD-RSH-CAM leaves a force of 0.7 eV/Å, net of any in the perfect cell, on an atom, so that state might gain up to some tenths of an eV by relaxing.", "Where W has a partly filled d or f shell, its levels are less sure, since its structures and spins come from semilocal functionals, and a hybrid too can misplace such a shell. Much of the conduction-band bottom lies on Pa, whose 5f levels r²SCAN+rVV10 misplaces, so the defect's levels are less sure than usual.", "The charges 0 and −1 are stable by 0.10 eV at most, which is within this method's error, so they may not all be stable."]}, "run_times": {"this_property": ["Our DFT code, r²SCAN DFPT permittivity and Born charges with their ground state (5 atoms, 256 k-points, 256-point k-mesh for the field's response in a reduced basis, 800-point k-mesh for the sum of the electric susceptibility): 2.3 min on 4 vCPUs (Intel Xeon).", "Our DFT code, RPA@r²SCAN dielectric matrix at one q-point with its ground state (5 atoms, 4 k-points, 1,290 empty bands, 150 eV screening cutoff): 12 s on 16 vCPUs (Intel Xeon).", "Our DFT code, DD-RSH-CAM single point (5 atoms, 5×5×5 k-mesh): 22 s on 16 vCPUs (Intel Xeon).", "Our DFT code, DD-RSH-CAM's screened stand-in single point with band energies (5 atoms, 5×5×5 k-mesh, bands at 1 k-point): 21 s on 16 vCPUs (Intel Xeon).", "Our DFT code, r²SCAN single point, 2 runs (5 atoms): 4 s (54 k-points) and 6 s (256 k-points) on 4 vCPUs (AMD EPYC).", "Our DFT code, r²SCAN single point with band energies, 3 runs (5 atoms): from 4 s (54 k-points, bands at 9 k-points) to 6 s (128 k-points, bands at 4 k-points) on 4 vCPUs, summing to 16 s.", "Our DFT code, HSE06 single point (5 atoms, 54 k-points): 8 s on 16 vCPUs (Intel Xeon).", "Our DFT code, r²SCAN DFPT Γ-point phonons, permittivity and Born charges with their ground state (5 atoms, 5×5×5 k-mesh, 6×6×6 k-mesh for the field's response in a reduced basis, 10×10×10 k-mesh for the sum of the electric susceptibility): 2.3 min on 4 vCPUs (Intel Xeon).", "pydefect, finite-size charge corrections, 23 runs: 1 to 3 s each on 4 vCPUs (AMD EPYC), summing to 45 s.", "Its runs, timed or not, include those on the perfect crystal, and the semilocal search for the defect's structures."]}}